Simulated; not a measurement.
{"formula": "Hf6Rh5Zn", "space_group": "Immm", "property": "Bader charges", "method": {"name": "r²SCAN, with Bader's analysis of the density", "program": "our DFT code", "known_error": "In our tests on over 100 crystals, our DFT code's and VASP's mean charges of an element differed by 0.01 e in the median, and by about 0.3 e at most, in perchlorates, where our DFT code's match a calculation with all the electrons."}, "notes": ["Sites are numbered by element in the order of the structure's list, and are given only where an element's atoms differ by 0.05 e or more.", "A Bader charge is not an oxidation state: in a salt it's usually smaller, and in an alloy it also counts how the atoms share the space.", "Our own script averages the atoms' charges, and gives any maximum of the density on a bond between two like atoms of a non-metal or metalloid to those atoms.", "Electrons between the atoms, as in an electride, count as an atom's unless the density has a maximum there.", "The values leave out spin–orbit coupling."], "structure": {"cell": {"a": 4.596, "b": 6.516, "c": 13.94}, "sites": [["Hf", "4g", 0, 0.2444, 0], ["Hf", "8l", 0, 0.2526, 0.3326], ["Rh", "2b", 0, 0.5, 0.5], ["Rh", "4i", 0, 0, 0.1752], ["Rh", "4j", 0.5, 0, 0.3443], ["Zn", "2c", 0.5, 0.5, 0]], "relaxed_in": "r²SCAN", "starting_structure": "a calculated one from the Alexandria database"}, "values": {"mean_charges_e": {"Hf": 1.57, "Rh": -1.74, "Zn": -0.72}, "charges_of_unlike_sites_e": {"Rh1": -1.86, "Rh2": -1.67, "Rh3": -1.74}, "mean_basin_volumes_Å3": {"Hf": 13.7, "Rh": 22.0, "Zn": 16.6}}, "ground_state": {"method": "r²SCAN", "program": "our DFT code", "energy_above_hull_meV_per_atom": 75, "magnetic_order": "none"}, "run_times": {"this_property": ["Our DFT code, r²SCAN single point with Bader charges (12 atoms, 480 k-points): 39 s on 16 vCPUs (Intel Xeon)."]}}